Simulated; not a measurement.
{"formula": "Sr3B6O11F2", "space_group": "P2_1", "property": "second-order optical susceptibility", "method": {"name": "r²SCAN perturbation theory to third order, for the electrons at low frequency with the ions held", "program": "The DFT code, with our own scripts for the figures over directions", "known_error": "In our tests on 17 crystals with gaps over 1.5 eV in r²SCAN, a main entry was typically 15% from the one measured with infrared light and at worst 3 times it, in NaNO₂, and small entries were far rougher."}, "notes": ["The response has local fields but no excitons, and keeps r²SCAN's own gap, which is about 6.1 eV on its k-mesh, though a mesh can miss the band edges.", "d is half of χ⁽²⁾, in Voigt's notation with x along a, y along b and z normal to both. Symmetry, and Kleinman's at low frequency, gives the entries that aren't listed, and all change sign in the inverted crystal.", "A powder's d is Kurtz and Perry's root mean square over orientations, which ignores phase matching. The largest d is a size, without its sign.", "Miller's ratio is the powder's d over the cube of the mean linear susceptibility.", "The remaining notes are on the crystal's structure and ground state.", "The gap in r²SCAN is typically 20 to 30% too narrow, by our tests."], "structure": {"cell": {"a": 6.386, "b": 8.251, "c": 9.391, "beta": 101.55}, "sites": [["Sr", "2a", 0.0192, 0, 0.2369], ["Sr", "2a", 0.4354, 0.6391, 0.4683], ["Sr", "2a", 0.4536, 0.1555, 0.9474], ["B", "2a", 0.0094, 0.3154, 0.4439], ["B", "2a", 0.0698, 0.6382, 0.1436], ["B", "2a", 0.1044, 0.8607, 0.9369], ["B", "2a", 0.1078, 0.0988, 0.6272], ["B", "2a", 0.27, 0.3782, 0.2101], ["B", "2a", 0.3289, 0.8543, 0.7334], ["O", "2a", 0.0135, 0.1935, 0.7277], ["O", "2a", 0.0518, 0.4772, 0.4487], ["O", "2a", 0.0779, 0.0367, 0.9571], ["O", "2a", 0.0881, 0.292, 0.1628], ["O", "2a", 0.136, 0.7843, 0.079], ["O", "2a", 0.1622, 0.2111, 0.5148], ["O", "2a", 0.1809, 0.7518, 0.6281], ["O", "2a", 0.2726, 0.5435, 0.2003], ["O", "2a", 0.2959, 0.8265, 0.8785], ["O", "2a", 0.3075, 0.0237, 0.692], ["O", "2a", 0.4518, 0.295, 0.2727], ["F", "2a", 0.3357, 0.4404, 0.9021], ["F", "2a", 0.3722, 0.9209, 0.3884]], "relaxed_in": "r²SCAN", "starting_structure": "a measured one from the Crystallography Open Database"}, "values": {"powder_d_pm_per_V": 0.76, "largest_d_with_pump_and_harmonic_polarised_alike_pm_per_V": 1.11, "light_polarised_for_that_d": "along b", "d_pm_per_V": {"d22": 1.11, "d16": -0.75, "d14": -0.52, "d23": -0.34}, "refractive_indices_for_light_polarised": {"at θ = 34° from z and φ = 180° from x": 1.597, "at θ = 56° from z and φ = 0° from x": 1.639, "along b": 1.639}, "miller_ratio_pm_per_V": 0.172}, "ground_state": {"method": "r²SCAN", "program": "dft", "energy_above_hull_meV_per_atom": 0, "magnetic_order": "none"}, "run_times": {"this_property": ["r²SCAN DFPT Raman tensors and χ⁽²⁾ with their ground state (44 atoms, 12 k-points, 36-point k-mesh for the density and further k-points of its own for the field's response): 3.0 min on 16 vCPUs (AMD EPYC)."]}}